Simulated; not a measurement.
{"formula": "Ag2BiAlSe4", "space_group": "Pmn2_1", "property": "spin–orbit splittings at the band edges", "method": {"name": "r²SCAN with spin–orbit coupling", "program": "dft", "known_error": "In our tests on 11 semiconductors with no atom heavier than tellurium, r²SCAN's split-off energies were typically 5% under the measured ones (in Carrier and Wei, arXiv:cond-mat/0403409), while its gaps are usually too narrow, and its spin splittings have had only one test against measurement (Sakano et al., arXiv:1205.3005)."}, "notes": ["The bands, and so the gap, were made self-consistent with spin–orbit coupling, with no atom moved.", "Coordinates of k are in the reciprocal axes of the conventional cell.", "The remaining notes are on the crystal's structure and ground state.", "r²SCAN+rVV10 puts Cu's and Ag's filled d levels too high, so such a compound's gap is typically 0.6 to 1.1 eV too narrow, and can close.", "With spin–orbit coupling a gap in r²SCAN+rVV10 is usually too narrow, so it needn't be nearer the real one than the gap without."], "values": {"r²SCAN_gap_without_the_coupling_eV": 1.09, "r²SCAN_gap_with_the_coupling_eV": 0.87, "valence_top_at": "near k = (0.46, 0.5, 0)", "conduction_bottom_at": "near k = (0, 0.44, 0.42)", "valence_spin_splitting_meV": 52, "valence_spin_splitting_coefficient_α_eV_Å": 1.1, "conduction_spin_splitting_meV": 63}, "structure": {"cell": {"a": 9.339, "b": 6.936, "c": 6.619}, "sites": [["Ag", "4b", 0.2531, 0.1942, 0], ["Bi", "2a", 0, 0.2884, 0.4746], ["Al", "2a", 0, 0.6617, 0.9967], ["Se", "2a", 0, 0.3329, 0.8878], ["Se", "2a", 0, 0.6659, 0.3635], ["Se", "4b", 0.2088, 0.8247, 0.8923]], "relaxed_in": "r²SCAN+rVV10", "starting_structure": "a calculated one from the Alexandria database"}, "ground_state": {"method": "r²SCAN+rVV10", "program": "dft", "energy_above_hull_meV_per_atom": 83, "magnetic_order": "none"}, "notes_on_the_results": {"notes": ["Without the coupling, neither edge is a threefold level that lies clear of the other bands, so no split-off energy is given.", "Spins at the valence edge: the band's two branches lie 52 meV apart. The edge lies 0.028 Å⁻¹ from the zone-boundary point k = (0.5, 0.5, 0), where time reversal makes them meet, and 16 meV higher than the band there. Near that point they part by 2αk, with a linear coefficient α of 1.06 eV Å along [1 0 0] and next to nothing across it. The spins keep mostly to one axis, along [0 1 0]. Their component along it makes up 100% of their squared length, with each direction of k weighted by its splitting squared. Rashba's pattern makes up 50% of the spins' squared length, with the same weights.", "Spins at the conduction edge: the band's two branches lie 63 meV apart. The edge lies 0.097 Å⁻¹ from the zone-boundary point k = (0, 0.5, 0.5), where time reversal makes them meet, and 98 meV lower than the band there. That is more than the splitting, so the edge has been moved by something else, and no linear coefficient describes it."]}, "run_times": {"this_property": ["r²SCAN single point, 2 runs (16 atoms): 15 s (24 k-points) and 34 s (96 k-points) on 4 vCPUs (AMD EPYC).", "r²SCAN single point with band energies, 3 runs (16 atoms, 24 k-points): from 16 s (bands at 43 k-points) to 19 s (bands at 36 k-points) on 16 vCPUs (AMD EPYC), summing to 54 s.", "r²SCAN+SOC single point with band energies (16 atoms, 24 k-points, with a search for the band edges over many further k-points): 2.6 min on 16 vCPUs (AMD EPYC).", "Together these used 59 vCPU-minutes."]}}